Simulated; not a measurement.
{"formula": "LaScSi3", "space_group": "Cmcm", "property": "relaxed structure and formation energy", "method": {"name": "r²SCAN", "program": "dft", "known_error": "On alloys and other crystals with few anions or none in our tests, it missed measured formation enthalpies by 0.05 eV per atom and volumes by 1.5% on average. Its competing phases and elements may have used any of our builds. Put on one zero, their energies agreed within 0.13 meV per atom in nine of ten, but about one magnetic run in fifty ended in another state."}, "notes": ["A learned potential took the relaxation's first steps, and DFT finished it. No distortion of lower symmetry was looked for, except any that an order of spins or orbitals brings, so the crystal may be unstable against one.", "The hull is built from a list of measured and predicted phases of these elements, in the same method. Most of those were relaxed by a learned potential and then loosely by DFT, which in a few left the potential's cell as it was.", "In our tests the cohesive energies of 22 transition metals missed by 0.4 eV per atom on average, and a compound carries its elements' errors in proportion.", "The states at the Fermi level are averaged over about 0.1 eV.", "A label such as Si1 counts that element's sites, in the structure's order.", "The formation energy is relative to double hcp La, hcp Sc (ferromagnetic in r²SCAN, unlike the real metal; the moments lower that metal by about 40 meV per Sc atom) and diamond Si.", "Our list of phases has no other structure of this formula, so none was compared."], "values": {"formation_energy_eV_per_atom": -0.718, "energy_above_hull_meV_per_atom": 53, "cohesive_energy_eV_per_atom": 5.11, "band_gap_eV": 0.0, "states_at_fermi_level_per_eV_per_atom": 0.4, "unenhanced_sommerfeld_coefficient_mJ_per_K2_per_mol_of_atoms": 0.95, "density_g_per_cm3": 4.4, "volume_Å3_per_atom": 20.24, "magnetic_order": "none", "dimensions_of_bonding": 3, "is_polar": false, "nearest_neighbours_Å": {"Si–Si": 2.34, "Sc–Si": 2.71, "La–Si": 3.12}, "neighbours": {"La": "12 Si at 3.12 to 3.42 Å, 2 Sc at 3.69 Å and 2 La at 3.91 Å", "Sc": "7 Si (1 at 2.71, 2 at 2.84 and 4 at 2.94 Å), 4 Sc at 3.67 Å and 2 La at 3.69 Å", "Si1": "3 Si (1 at 2.39 and 2 at 2.42 Å), 2 Sc at 2.84 Å and 4 La at 3.16 Å", "Si2": "3 Si (2 at 2.34 and 1 at 2.39 Å) and 6 La (4 at 3.12 and 2 at 3.24 Å)", "Si3": "2 Si at 2.42 Å (108° apart), 5 Sc (1 at 2.71 and 4 at 2.94 Å) and 2 La at 3.42 Å"}, "lowest_mixture_of_other_formulas": [{"formula": "LaSi2", "space_group": "I4_1/amd", "share_of_atoms": 0.6, "formation_energy_eV_per_atom": -0.705, "structure_is_from": "the Materials Project"}, {"formula": "ScSi", "space_group": "Cmcm", "share_of_atoms": 0.4, "formation_energy_eV_per_atom": -0.87, "structure_is_from": "the Materials Project"}], "energy_above_that_mixture_meV_per_atom": 53}, "structure": {"cell": {"a": 4.282, "b": 24.149, "c": 3.915}, "sites": [["La", "4c", 0, 0.0739, 0.25], ["Sc", "4c", 0, 0.7967, 0.25], ["Si", "4c", 0, 0.3742, 0.25], ["Si", "4c", 0, 0.4734, 0.25], ["Si", "4c", 0, 0.6845, 0.25]], "relaxed_in": "r²SCAN", "before_relaxation": {"source": "a calculated one from the Alexandria database", "space_group": "Cmcm", "cell": {"a": 4.25, "b": 24.181, "c": 3.925}, "sites": [["La", "4c", 0, 0.074, 0.25], ["Sc", "4c", 0, 0.7965, 0.25], ["Si", "4c", 0, 0.3744, 0.25], ["Si", "4c", 0, 0.4735, 0.25], ["Si", "4c", 0, 0.6843, 0.25]]}}, "notes_on_the_results": {"notes": ["The relaxed crystal is itself among the listed phases, one from Alexandria.", "No lower state came from starting with parallel or opposed spins."]}, "run_times": {"relaxation_and_ground_state": ["The learned potential PET-MAD, first guess at the structure, which DFT may not use (10 atoms): 11 s on 4 vCPUs (Intel Xeon).", "r²SCAN single point, 10 runs (10 atoms): from 9 s (168 k-points, light settings) to 19 s (168 k-points, spin-polarised, light settings) on 4 vCPUs (AMD EPYC), summing to 2.4 min.", "r²SCAN single point, 4 runs (20 atoms, spin-polarised, light settings): from 12 s (84 k-points) to 18 s (135 k-points) on 16 vCPUs (AMD EPYC), summing to 59 s.", "r²SCAN relaxation, 2 runs (10 atoms): 10 s (196 k-points, 5 steps) and 14 s (440 k-points, 4 steps) on 16 vCPUs (AMD EPYC).", "r²SCAN single point with band energies (10 atoms, 224 k-points, bands at 204 k-points): 13 s on 16 vCPUs (AMD EPYC).", "Together these used 36 vCPU-minutes."]}}